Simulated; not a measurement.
{"formula": "C11H10BrN3O", "space_group": "P-1", "property": "band gap under pressure", "method": {"name": "r²SCAN+rVV10, from cells of slightly less and more volume with the shape and atoms relaxed, at 0 K", "program": "dft", "known_error": "In our tests of r²SCAN on nine mostly stiff crystals without moments, the gap's dE/d ln V was on average 1.0 eV from the measured one and its dE/dP 7 meV per GPa, though a soft crystal's error per GPa can be many times that."}, "notes": ["Its molecules, chains or layers are only weakly bound to one another, so the modulus, and any slope per GPa, is rough.", "The remaining notes are on the crystal's structure and ground state.", "In a crystal of molecules, the gap in r²SCAN+rVV10 was typically 35 to 45% narrower than by G₀W₀ in our tests."], "structure": {"cell": {"a": 5.464, "b": 6.451, "c": 15.085, "alpha": 85.95, "beta": 79.81, "gamma": 89.36}, "sites": [["C", "2i", -0.0051, 0.1156, 0.347], ["C", "2i", 0.153, 0.7107, 0.6643], ["C", "2i", 0.1753, 0.0794, 0.4076], ["C", "2i", 0.2107, 0.5265, 0.6115], ["C", "2i", 0.2803, 0.4183, 0.1224], ["C", "2i", 0.3355, 0.4105, 0.8062], ["C", "2i", 0.3235, 0.8825, 0.3995], ["C", "2i", 0.3453, 0.6264, 0.104], ["C", "2i", 0.3992, 0.619, 0.7871], ["C", "2i", 0.41, 0.2948, 0.1773], ["C", "2i", 0.4649, 0.2865, 0.8609], ["H", "2i", 0.1135, 0.3875, 0.6452], ["H", "2i", 0.1548, 0.5542, 0.5462], ["H", "2i", 0.134, 0.3521, 0.0933], ["H", "2i", 0.1816, 0.3442, 0.7814], ["H", "2i", 0.1982, 0.7488, 0.4126], ["H", "2i", 0.365, 0.1316, 0.1913], ["H", "2i", 0.4099, 0.494, 0.6019], ["H", "2i", 0.4238, 0.8741, 0.3303], ["H", "2i", 0.4114, 0.1257, 0.8774], ["H", "2i", 0.4539, 0.8748, 0.4465], ["O", "2i", 0.2077, 0.209, 0.4601], ["N", "2i", 0.0291, 0.0174, 0.7175], ["N", "2i", 0.1766, 0.9379, 0.7687], ["N", "2i", 0.2544, 0.7497, 0.737], ["Br", "2i", 0.1772, 0.7976, 0.0268]], "relaxed_in": "r²SCAN+rVV10", "starting_structure": "a measured one from the Crystallography Open Database"}, "values": {"gap_slope_with_pressure_meV_per_GPa": -144, "gap_slope_with_log_volume_eV": 1.78, "least_direct_gap_slope_with_log_volume_eV": 1.82, "hydrostatic_bulk_modulus_GPa": 12.4}, "ground_state": {"method": "r²SCAN+rVV10", "program": "dft", "energy_above_hull_meV_per_atom": 306, "band_gap_eV": 3.53, "magnetic_order": "none"}, "notes_on_the_results": {"notes": ["With 2% less and more volume (steps of 0.02 in ln V), and the shape and atoms relaxed, the pressure changes by +0.27 and −0.23 GPa, which is a bulk modulus of 12.4 GPa. Each 1% of volume changes a by 0.33%, b by 0.16% and c by 0.43%, and the angles too.", "The r²SCAN+rVV10 gap changes by −37 meV when squeezed and by +35 meV when stretched, so dE/d ln V is 1.78 eV and dE/dP is −144.3 meV per GPa.", "The least direct gap changes by −38 meV when squeezed and by +35 meV when stretched, so its dE/d ln V is 1.82 eV and its dE/dP is −147.3 meV per GPa.", "The remaining notes are on the crystal's structure and ground state.", "Its volume ends 5% smaller than in the measured structure from which it began. The calculation leaves out thermal and zero-point expansion."]}, "run_times": {"this_property": ["r²SCAN+rVV10 relaxation in a fixed cell, 11 runs (52 atoms, 80 k-points): from 36 s (1 step) to 4.3 min (10 steps) on 16 vCPUs (Intel Xeon), summing to 21 min.", "r²SCAN+rVV10 single point with band energies, 3 runs (52 atoms, 24 k-points): from 21 s (bands at 57 k-points) to 49 s (bands at 58 k-points) on 16 vCPUs (Intel Xeon), summing to 92 s.", "Together these used 6.1 vCPU-hours."]}}